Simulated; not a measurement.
{"formula": "Co3S4", "space_group": "Fd-3m", "property": "surface energy and band edges", "of": {"face": "(3 1 1)", "terminations": ["2 S (out of 3 S), with S at 0.24 Å beneath it as cut", "S (out of 3 S), with Co at 0.61 Å, 3 S at 1.24 Å and S at 1.49 Å beneath it as cut"]}, "method": {"name": "r²SCAN on a slab", "program": "dft", "known_error": "Magnets with a gap are untested, and on ten faces of other crystals ionisation energies were on average 0.8 eV too low in r²SCAN and 0.4 eV off in HSE06, and up to 1.7 and 1.1 too low."}, "notes": ["Those differ slightly, which adds to the error of any difference between the runs, and can by itself fail a check.", "The slab was started in the crystal's magnetic order, and no other was tried at the face.", "The band edges given are the crystal's own.", "The surface stress is rough: in our test on one face of a metal, it went from 0.8 to 1.9 N/m with the mesh and the thickness.", "The moments are sizes, for each element's outermost atoms, however deep those lie. Each is within a sphere whose radius is about 0.4 of its atom's shortest bond, so a change in that bond at the face changes the value by that alone.", "The cut shares one plane's atoms unevenly between the two sides, and a face that ends in a whole plane can have very different values.", "The cut breaks 14.9 Co–S (2.24 to 2.26 Å) bonds per nm², for the two new faces together.", "The slab's two sides differ, so its energy and stress are their means, and any pair of numbers is in the order of the terminations.", "The slab's atoms weren't shaken in DFT, so any distortion that orders the orbitals at the face may have been missed. In our tests with a U on six faces whose ions have a choice of orbitals, shaking lowered two surface energies, by 12 and 23%.", "The slab is bare and stoichiometric. A learned potential (PET-OMat) chose its cut and starting positions, from which r²SCAN relaxed it, with its middle held. A reconstruction may have been missed.", "The remaining notes are on the crystal's structure and ground state.", "r²SCAN's large moments can open a gap in a chalcogenide or pnictide of Fe, Co or Ni that is really a metal, as FeSe is, though a real gap may also be over twice as wide.", "r²SCAN can choose the wrong magnetic order, or give one to a crystal that really has none."], "caution": "Some of these results are doubtful; see the notes after them.", "structure": {"origin_choice": 2, "cell": {"a": 9.446}, "sites": [["Co", "8a", 0.125, 0.125, 0.125], ["Co", "16d", 0.5, 0.5, 0.5], ["S", "32e", 0.2618, 0.2618, 0.2618]], "relaxed_in": "r²SCAN", "starting_structure": "a measured one from the Crystallography Open Database", "slab": {"atoms": 84, "thickness_A": 17.1, "surface_cell": {"a": 6.68, "b": 11.57, "gamma": 106.8}}}, "values": {"mean_surface_energy_J_per_m2": 1.12, "ionisation_energy_eV": [5.6, 6.06], "electron_affinity_eV": [5.13, 5.58], "work_function_eV": [5.37, 5.82], "mean_tensile_surface_stress_averaged_over_directions_N_per_m": 0.7, "outer_atoms_move_out_from_slab_middle_A": [{"S": {"least": -0.17, "greatest": 0.2}}, {"S": -0.14}], "moment_within_spheres_of_topmost_atoms_μB": [{"Co": 2.08}, {"Co": 1.44}], "their_moment_within_spheres_in_the_crystal_μB": [{"Co": 2.0}, {"Co": 0.0}]}, "ground_state": {"method": "r²SCAN", "program": "dft", "energy_above_hull_meV_per_atom": 0, "magnetic_order": "antiferromagnetic"}, "notes_on_the_results": {"notes": ["Relaxing forms new Co–S bonds of 2.44 Å in place of severed ones.", "It moves S atoms by up to 1.4 Å, so the values are of a face that has rearranged, and may no longer end as it was cut.", "The slab has no gap. That may be because its faces have states of their own or charge passes between them, but also because its d or f electrons have filled other orbitals than in the crystal, so all its values are doubtful.", "A calculation of the band edges in HSE06 failed.", "Another cut of this face gives 1.09 J/m², as the mean of its two sides."]}, "run_times": {"this_property": ["The learned potential PET-OMat, first guess at the structure, which DFT may not use (14 atoms): 10 s on 4 vCPUs (AMD EPYC).", "The learned potential PET-OMat, screening and relaxations of candidate slabs, 4 runs: from 61 s (at most 96 atoms, 1 face) to 4.6 min (at most 96 atoms, 7 faces) on 16 vCPUs (Intel Xeon), summing to 11 min.", "r²SCAN single point, 24 runs (spin-polarised): from 24 s (42 atoms, 9 k-points, cell with vacuum) to 18 min (84 atoms, 15 k-points, cell with vacuum) on 16 vCPUs (AMD EPYC), summing to 2.2 h.", "r²SCAN single point, 2 runs (14 atoms, spin-polarised): 58 s (200 k-points) and 69 s (180 k-points) on 4 vCPUs (AMD EPYC).", "r²SCAN single point, 7 runs (spin-polarised, cell with vacuum): from 8.3 min to 29 min (both of those: 84 atoms, 45 k-points) on 32 vCPUs, summing to 1.8 h.", "r²SCAN relaxation in a fixed cell, 15 runs (spin-polarised, cell with vacuum): from 1.8 min (42 atoms, 16 k-points, 8 steps) to 17 min (84 atoms, 24 k-points, 7 steps) on 16 vCPUs (AMD EPYC), summing to 1.7 h.", "r²SCAN relaxation in a fixed cell, 2 runs (spin-polarised, cell with vacuum): 7.3 min (84 atoms, 24 k-points, 6 steps) and 10 min (140 atoms, 18 k-points, 5 steps) on 32 vCPUs (AMD EPYC).", "HSE06 single point with band energies (14 atoms, 3×3×3 k-mesh, bands at 3 k-points, spin-polarised): 58 s on 16 vCPUs (AMD EPYC).", "r²SCAN single point with band energies, 2 runs (14 atoms, bands at 1 k-point, spin-polarised): 7 s (3×3×3 k-mesh) and 16 s (5×5×5 k-mesh) on 4 vCPUs (AMD EPYC).", "HSE06 single point, with its SCF unconverged, 2 runs (42 atoms, 9 k-points, spin-polarised, cell with vacuum): 7.1 to 15 min each on 16 vCPUs (AMD EPYC).", "HSE06 single point, with its SCF unconverged, 5 runs (spin-polarised, cell with vacuum): from 6.1 min (56 atoms, 6 k-points) to 47 min (84 atoms, 9 k-points) on 32 vCPUs, summing to 94 min.", "HSE06 single point, out of memory (84 atoms, 9 k-points, spin-polarised, cell with vacuum): 53 s on 32 vCPUs (AMD EPYC).", "HSE06 single point, unfinished, 3 runs (6 k-points, spin-polarised, cell with vacuum): from 5.0 h (84 atoms) to 5.0 h (56 atoms) on 32 vCPUs (AMD EPYC), summing to 15 h.", "HSE06 single point (56 atoms, 6 k-points, spin-polarised, cell with vacuum): 5.0 h on 32 vCPUs (AMD EPYC).", "r²SCAN relaxation in a fixed cell (84 atoms, 24 k-points, spin-polarised, cell with vacuum, 5 steps): 70 min on 32 vCPUs (AMD EPYC).", "r²SCAN single point (84 atoms, 45 k-points, spin-polarised, cell with vacuum): 1.7 h on 32 vCPUs (AMD EPYC).", "Together these used 919 vCPU-hours.", "These runs were for 6 cuts of its faces together."]}}